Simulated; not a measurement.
{"material": "amorphous Si₄O₅N₂", "defect": "Ga in place of Si", "method": "These results are calculated by density functional theory, in the hybrid HSE06 unless a key names another functional. The film is modelled by 6 periodic cells, with no surface, which were chosen from 32 for a low energy, a wide gap and few dangling bonds. First learned NEP potentials quenched them from the melt at about 4 K/ps and a chosen density, with springs against gas molecules, and the learned PET-MAD-S 1.6 annealed those. r²SCAN then aged each by keeping whichever of over 100 local disturbances lowered it, and r²SCAN+rVV10 relaxed it to zero stress. Plain r²SCAN then relaxed its atoms once more. Each site is a random Si atom of a cell. The film only relaxes about the defect, and isn't melted or annealed with it, so an impurity that was there during growth may be bonded otherwise. Our plane-wave PAW DFT code relaxed each charge at fixed volume and spin, first in r²SCAN (500 eV) from distorted starts and from the neighbouring charges' structures, and then in HSE06 (450 eV) from the best of those, at the k-point (¼, ¼, ¼), with Γ too for the band edges. Spin–orbit coupling and zero-point motion are left out. Charged cells have Kumagai and Oba's correction, and vertical levels that of Gake et al., both in our own code, with the film's dielectric constants from perturbation theory in r²SCAN, at Γ in one to three of its cells.", "known_error": "In our tests, mostly on vacancies, H and main-group guests in oxides and nitrides, a site's thermodynamic level in HSE06 moved by 0.05 eV in VASP at the same structures (root mean square), by 0.2 in a cell four times as large, and by 0.2 with 60% more starts, which moved a mean of six sites by 0.1. Most hardly moved, and a few by 1 eV or more. Those starts moved HSE06's vertical levels by 0.4 eV, and formation energies in both HSE06 and r²SCAN by 0.2, apart from two sites in Si₃N₄. Where we compared them, HSE06's gaps of such cells lay from about 1.5 eV under measured ones (SiO₂ and AlN) to about 1 over (Nb₂O₅), so whether a level near an edge is in a real film's gap isn't settled.", "check_against_measurements": "We found no measured level of an identified defect in an amorphous nitride. In HSE06, eleven vertical levels in amorphous oxides were 0.9 eV from measured absorption, photoemission and detrapping energies (root mean square), which misses our bar of 0.6, though an absorption also has the attraction that these leave out. The error in a change was 1.2 eV, against 2.1 for predicting none. HSE06's thermodynamic levels in two silicate glasses failed against redox potentials in melts: under 80% of pairs were in order, and changes were worse than predicting none. A melt compensates each charge and these cells don't, and the errors follow the defect's charge, by about 1 eV for each unit.", "warnings": ["Some of these results are doubtful; see the notes after them."], "definitions": "A level is the Fermi level at which two relaxed charges are equal in energy, whatever barrier lies between them. A vertical level keeps the atoms of its first charge, and has no attraction between electron and hole. Each method's edges are its own highest filled and lowest empty levels of the same cell with nothing added. They can be tail states, and they and the film's own traps can lie on the miscoordinated atoms that a fast quench leaves. U is the level at which a charge gains an electron less that at which it loses one. It is given only at sites where every carrier is on or beside the defect, and the spin on the Ga changes in both steps with no bond between anions made or broken, so its mean needn't be the difference of the mean levels. A carrier counts as spread if under about half of it lies in a sphere of 15 atoms' volume. So small a cell can't hold a shallow, hydrogen-like state. A state with no unpaired electron is spin-restricted. Each method has its own state of each charge, which is the lowest that it found, except that one with a spread carrier has to be 0.7 eV lower to count, and one with a carrier trapped elsewhere 0.5 eV. Charges that weren't tried can be lower, as the film itself can trap further carriers. A bond is any contact within 0.45 Å of the covalent radii's sum that no third atom bridges at over 80°. Formation energies have the Fermi level at the method's own valence edge, and exchange atoms with α-Ga and Si. They leave out what the glass itself gained, where undoing the defect shows a gain. If the Ga held all the change, its formal valence would be the charge plus 4. An atom's spin or share is that in its Voronoi cell.", "charges_tried": ["0", "−1", "−2"], "charges_left_out_as_too_large_for_the_cell": ["−3"], "site": "2 of 6", "place_angstrom": [8.27, 3.31, 0.14], "bonds_of_the_Si_that_was_there_in_r2scan": "O at 1.61, O at 1.63, O at 1.64, N at 1.85 Å", "the_host_cells_atoms_by_number_of_bonds_in_r2scan": {"N": {"3": 20}, "O": {"2": 50}, "Si": {"4": 40}}, "structure_before_relaxing_made_from_the_r2scan_host": {"lattice_angstrom": [[11.634, -0.256, 0.171], [-0.246, 10.845, -0.217], [0.17, -0.221, 11.274]], "positions_angstrom": {"N1": [8.32, 10.47, 7.7], "N2": [6.98, 2.44, 10.48], "N3": [9.08, 9.71, 2.35], "N4": [3.96, 1.21, 9.97], "N5": [8.33, 8.08, 0.65], "N6": [2.62, 1.89, 1.25], "N7": [1.81, 10.09, 5.14], "N8": [1.41, 1.36, 3.61], "N9": [5.89, -0.08, 9.21], "N10": [10.74, 10.32, 4.77], "N11": [5.42, 3.19, 5.36], "N12": [10.48, 3.26, 8.0], "N13": [1.07, 9.55, 2.85], "N14": [8.21, -0.28, 4.99], "N15": [11.22, 9.08, 0.45], "N16": [10.86, 7.43, 2.22], "N17": [5.6, 4.95, 9.58], "N18": [10.18, 1.37, 3.58], "N19": [5.34, 3.08, 8.09], "N20": [-0.11, 7.8, 4.72], "O21": [5.24, 10.31, 4.9], "O22": [11.15, 0.43, 7.83], "O23": [4.52, 2.61, 2.85], "O24": [7.87, 3.74, 8.15], "O25": [1.38, 0.36, 10.49], "O26": [5.9, 7.86, 4.61], "O27": [11.75, 2.07, 5.91], "O28": [9.12, 4.36, 5.88], "O29": [1.71, 5.86, 5.17], "O30": [5.25, 1.02, 0.85], "O31": [6.88, 5.55, 5.53], "O32": [10.81, 0.75, 0.96], "O33": [8.95, 2.41, 1.3], "O34": [11.31, 6.09, 7.1], "O35": [4.63, 5.37, 6.89], "O36": [10.32, 8.5, 7.99], "O37": [0.43, 4.8, 9.52], "O38": [9.09, 1.88, 6.39], "O39": [10.16, 10.27, 9.82], "O40": [7.41, 8.49, 9.22], "O41": [11.44, 5.17, 3.67], "O42": [3.54, 6.33, 0.11], "O43": [1.93, 2.99, 10.53], "O44": [6.6, 1.35, 3.65], "O45": [4.68, 5.6, 4.21], "O46": [3.8, 8.44, 5.98], "O47": [1.3, 2.67, 8.06], "O48": [5.39, 4.92, 1.01], "O49": [9.62, 3.59, 10.44], "O50": [6.78, 3.88, 3.09], "O51": [9.83, 5.87, 9.06], "O52": [6.67, 6.44, 2.63], "O53": [2.02, 3.88, 3.31], "O54": [6.73, 1.18, 6.71], "O55": [2.93, 9.96, 7.92], "O56": [6.09, 7.11, 11.06], "O57": [4.26, 7.54, 2.4], "O58": [2.06, 6.27, 2.49], "O59": [3.76, 0.11, 2.95], "O60": [8.78, 6.82, 6.79], "O61": [7.9, 4.72, 0.89], "O62": [6.95, 9.66, 11.48], "O63": [6.14, 9.01, 7.02], "O64": [4.24, 1.04, 7.07], "O65": [9.13, 6.36, 4.19], "O66": [6.45, 9.67, 2.68], "O67": [0.09, 3.08, 1.82], "O68": [2.95, 4.62, 8.71], "O69": [2.01, 8.18, 0.84], "O70": [1.51, 8.06, 6.86], "Si71": [2.51, 9.27, 6.49], "Si72": [5.29, 8.89, 5.67], "Si73": [1.54, 2.6, 2.43], "Si74": [11.56, 1.11, 4.63], "Si75": [6.72, -0.16, 4.16], "Si76": [0.34, 9.4, 4.43], "Si77": [10.49, 4.37, 9.31], "Si78": [3.0, 7.06, 1.46], "Si79": [7.26, 8.17, 10.78], "Si80": [9.61, -0.23, 3.99], "Si81": [10.37, 1.9, 1.97], "Si82": [0.77, 6.97, 5.93], "Si83": [4.51, 4.57, 8.3], "Si84": [0.61, 8.67, 1.5], "Si85": [5.83, 2.75, 3.75], "Si86": [5.39, 4.93, 5.53], "Si87": [6.72, 4.99, 1.93], "Si88": [8.46, 5.8, 5.57], "Si89": [2.5, 1.51, 10.84], "Si90": [2.34, -0.09, 3.72], "Si91": [1.65, 3.8, 9.18], "Si92": [5.25, 5.72, 11.05], "Si93": [8.2, 0.55, 6.51], "Si94": [1.43, 5.33, 3.64], "Si95": [11.58, -0.48, 11.16], "Si96": [4.25, 0.28, 8.54], "Si97": [6.59, 3.53, 9.15], "Si98": [11.54, 2.0, 7.51], "Si99": [5.68, 1.1, 10.53], "Si100": [7.59, 9.44, 1.58], "Si101": [9.94, 10.1, 8.23], "Si102": [10.06, 6.89, 7.78], "Si103": [6.86, 9.72, 8.29], "Si104": [9.06, 3.33, 7.1], "Si105": [5.33, 6.9, 3.45], "Si106": [5.42, 2.12, 6.72], "Si107": [4.08, 1.36, 1.93], "Si108": [10.67, 6.61, 3.7], "Si109": [9.84, 8.48, 1.32], "Ga110": [8.27, 3.31, 0.14]}}, "gap_in_hse06_ev": 5.33, "gap_in_r2scan_ev": 4.35, "levels": [{"charges": "0/−1", "above_valence_edge_in_hse06_ev": 0.59, "below_conduction_edge_in_hse06_ev": 4.73, "above_valence_edge_in_r2scan_ev": 0.05, "notes_on_hse06": ["Here a carrier lies mainly on the film's atoms beyond the defect's first neighbours at charge 0, in a trap that the film has anyway or that the defect made."]}, {"charges": "−1/−2", "above_valence_edge_in_hse06_ev": 5.61, "below_conduction_edge_in_hse06_ev": -0.28, "above_valence_edge_in_r2scan_ev": 4.82, "notes_on_hse06": ["Here it lies above the conduction edge, so charge −2 is at best metastable."]}], "vertical_levels": [{"from_charge": "−2", "to_charge": "−1", "above_valence_edge_in_hse06_ev": 3.48, "below_conduction_edge_in_hse06_ev": 1.84}], "states_in_hse06": [{"charge": "0", "unpaired_electrons": 1, "carriers": "some trapped elsewhere in the film", "lowest_of_the_charges_tried_at_fermi_levels": "below 0.59 eV", "formation_energy_in_r2scan_ev": 3.96, "bonds_of_the_added_Ga": "O at 1.71, O at 1.74, O at 1.74 Å", "atoms_with_most_spin": [{"atom": "N2", "spin": 0.84, "from_the_added_atom_angstrom": 3.9, "bonds": "Si at 1.72, Si at 1.73 Å"}], "other_minima": [{"uncorrected_energy_over_this_in_hse06_ev": 0.07, "unpaired_electrons": 1}, {"uncorrected_energy_over_this_in_hse06_ev": 0.29, "unpaired_electrons": 1}], "unpaired_electrons_tried_in_either_method": [1], "starts": {"HSE06": 4, "r²SCAN": 13}, "largest_force_ev_per_angstrom": 0.027, "relaxed_positions_of_atoms_that_moved_over_0.15_angstrom": {"N2": [6.55, 2.19, 10.29], "N3": [9.08, 9.58, 2.47], "N4": [3.74, 1.11, 9.88], "N7": [1.85, 9.92, 5.05], "N8": [1.47, 1.23, 3.67], "N9": [5.7, -0.18, 9.1], "N10": [10.81, 10.14, 4.84], "N13": [1.11, 9.43, 2.77], "N18": [10.29, 1.2, 3.73], "N19": [5.32, 3.16, 7.91], "N20": [-0.04, 7.65, 4.61], "O23": [4.64, 2.54, 2.65], "O24": [7.92, 3.57, 8.35], "O25": [1.16, 0.47, 10.57], "O27": [11.83, 1.94, 5.99], "O28": [9.01, 4.36, 6.02], "O29": [1.64, 5.67, 5.19], "O30": [5.08, 0.77, 0.72], "O32": [10.5, 0.68, 1.01], "O33": [9.12, 2.67, 1.83], "O37": [0.64, 5.02, 9.29], "O39": [10.05, 10.18, 9.87], "O41": [11.41, 5.03, 3.59], "O42": [3.81, 6.06, 0.4], "O48": [6.17, 4.89, 0.68], "O49": [10.12, 3.85, 10.55], "O52": [6.46, 6.6, 2.57], "O55": [2.74, 9.98, 7.83], "O57": [4.07, 7.65, 2.51], "O58": [2.06, 6.11, 2.51], "O61": [8.54, 5.43, 1.67], "O67": [0.16, 2.88, 1.85], "O69": [1.95, 7.91, 0.74], "O70": [1.53, 7.92, 6.8], "Si73": [1.59, 2.45, 2.49], "Si74": [11.65, 0.93, 4.75], "Si76": [0.39, 9.25, 4.34], "Si77": [10.69, 4.55, 9.25], "Si80": [9.66, -0.37, 4.1], "Si81": [10.4, 1.79, 2.16], "Si87": [7.01, 5.2, 2.03], "Si90": [2.38, -0.23, 3.68], "Si92": [5.47, 5.68, 11.03], "Si94": [1.4, 5.18, 3.64], "Si95": [11.41, -0.49, 11.23], "Si96": [4.08, 0.27, 8.42], "Si99": [5.39, 0.91, 10.43], "Si105": [5.19, 6.98, 3.47], "Ga110": [9.34, 4.1, 0.87]}}, {"charge": "−1", "unpaired_electrons": 0, "lowest_of_the_charges_tried_at_fermi_levels": "above 0.59 eV", "formation_energy_in_r2scan_ev": 4.01, "correction_included_in_hse06_ev": 0.32, "bonds_of_the_added_Ga": "O at 1.80, O at 1.81, O at 1.84, N at 2.03 Å", "unpaired_electrons_tried_in_either_method": [0], "starts": {"HSE06": 2, "r²SCAN": 9}, "largest_force_ev_per_angstrom": 0.013, "relaxed_positions_of_atoms_that_moved_over_0.15_angstrom": {"N2": [6.81, 2.36, 10.41], "O33": [8.93, 2.37, 1.58], "O37": [0.52, 4.9, 9.43], "O49": [9.89, 3.59, 10.52], "O61": [7.98, 4.92, 0.92]}}, {"charge": "−2", "unpaired_electrons": 1, "carriers": "on or beside the defect", "formation_energy_in_r2scan_ev": 8.83, "correction_included_in_hse06_ev": 1.34, "bonds_of_the_added_Ga": "O at 1.83, O at 1.85, O at 1.88 Å", "atoms_with_most_spin": [{"atom": "Ga110", "spin": 0.53}, {"atom": "N2", "spin": 0.11, "from_the_added_atom_angstrom": 2.9, "bonds": "Si at 1.64, Si at 1.64 Å"}], "unpaired_electrons_tried_in_either_method": [1], "starts": {"HSE06": 1, "r²SCAN": 14}, "largest_force_ev_per_angstrom": 0.018, "relaxed_positions_of_atoms_that_moved_over_0.15_angstrom": {"N2": [6.55, 2.18, 10.36], "N4": [3.76, 1.15, 9.87], "N9": [5.65, -0.25, 9.11], "N19": [5.41, 3.15, 7.95], "O23": [4.63, 2.54, 2.64], "O24": [7.92, 3.65, 8.34], "O25": [1.21, 0.46, 10.51], "O28": [9.1, 4.36, 6.05], "O30": [5.0, 0.69, 0.7], "O32": [10.67, 0.73, 1.05], "O33": [9.03, 2.62, 1.62], "O37": [0.74, 5.06, 9.13], "O42": [3.66, 6.17, 0.22], "O46": [3.83, 8.52, 6.11], "O48": [5.81, 4.97, 0.92], "O49": [10.46, 3.98, 10.78], "O52": [6.62, 6.59, 2.69], "O55": [2.67, 10.05, 7.84], "O61": [8.43, 5.24, 1.4], "O68": [3.11, 4.59, 8.62], "O69": [1.97, 8.04, 0.78], "Si77": [10.77, 4.54, 9.35], "Si83": [4.65, 4.62, 8.23], "Si87": [7.0, 5.17, 2.01], "Si91": [1.78, 3.84, 9.09], "Si96": [4.08, 0.27, 8.45], "Si97": [6.55, 3.38, 9.25], "Si99": [5.45, 0.97, 10.43], "Si104": [9.08, 3.33, 7.29], "Ga110": [8.66, 3.79, 0.23]}}], "notes_on_the_results": {"warnings": ["HSE06 often shares a hole between two O in silica, as at five of our six sites of Al there, where spin resonance finds it on one."]}}